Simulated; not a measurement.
{"formula": "Pd2CuAgAu4", "space_group": "P4/mmm", "property": "Bader charges", "method": {"name": "r²SCAN, with Bader's analysis of the density", "program": "our DFT code", "known_error": "In our tests on over 100 crystals, our DFT code's and VASP's mean charges of an element differed by 0.01 e in the median, and by about 0.3 e at most, in perchlorates, where our DFT code's match a calculation with all the electrons."}, "notes": ["A Bader charge is not an oxidation state: in a salt it's usually smaller, and in an alloy it also counts how the atoms share the space.", "Our own script averages the atoms' charges, and gives any maximum of the density on a bond between two like atoms of a non-metal or metalloid to those atoms.", "Electrons between the atoms, as in an electride, count as an atom's unless the density has a maximum there.", "The values leave out spin–orbit coupling."], "structure": {"cell": {"a": 4.073, "c": 7.757}, "sites": [["Pd", "1a", 0, 0, 0], ["Pd", "1d", 0.5, 0.5, 0.5], ["Cu", "1b", 0, 0, 0.5], ["Ag", "1c", 0.5, 0.5, 0], ["Au", "4i", 0, 0.5, 0.2593]], "relaxed_in": "r²SCAN", "starting_structure": "a calculated one from the Alexandria database"}, "values": {"mean_charges_e": {"Pd": 0.01, "Cu": 0.42, "Ag": 0.26, "Au": -0.17}, "mean_basin_volumes_Å3": {"Pd": 15.5, "Cu": 11.3, "Ag": 15.0, "Au": 17.9}}, "ground_state": {"method": "r²SCAN", "program": "our DFT code", "energy_above_hull_meV_per_atom": 14, "magnetic_order": "none"}, "notes_on_the_results": {"notes": ["The remaining notes are on the crystal's structure and ground state.", "The crystal's relaxation began in space group P2/m with 8 atoms in the primitive cell, and ended within 0.03 Å of the higher symmetry of space group P4/mmm."]}, "run_times": {"this_property": ["Our DFT code, r²SCAN single point with Bader charges (8 atoms, 700 k-points): 42 s on 4 vCPUs (AMD EPYC)."]}}